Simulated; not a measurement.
{"title": "On amorphous HfF₄, one Hf atom takes 4 Br in exchange for the surface's halide", "sort": "ligand exchange", "process": "A model of a step in thermal atomic layer etching. Materials and reagents are varied systematically, so this pair needn't be a known or workable etch.", "surface": "amorphous HfF₄. The reacting atom is one of the top Hf atoms, chosen for its low coordination. It starts with 6 F as neighbours, of which 2 F are terminal.", "notation": "Each energy is that of its equation's right side less the left, so it's negative where energy is released. What isn't in square brackets is a gas.", "series": [{"series": "On fluorides and fluorinated surfaces, a metal atom takes 4 Br in exchange for the surface's halide", "what_changes": "the surface", "here": "amorphous HfF₄"}, {"series": "On surfaces of HfF₄, a metal atom takes 4 Br in exchange for the surface's halide", "what_changes": "the face or the site", "here": "amorphous HfF₄"}, {"series": "On amorphous HfF₄, one Hf atom takes 4 of an anionic ligand in exchange for the surface's halide", "what_changes": "the ligand", "here": "Br"}, {"series": "On amorphous HfF₄, one Hf atom takes one Br after another", "what_changes": "their number", "here": 4}, {"series": "On fluorides and fluorinated surfaces, a metal atom takes as many Br as its valence", "what_changes": "the surface", "here": "amorphous HfF₄"}], "method": {"slab": "The slab is the lowest of 16 melts that were quenched within about 25 ps by the learned potential PET-MAD with D3(BJ). Both its sides were relaxed in r²SCAN+rVV10 before its lowest atoms were held. For this record DFT relaxed all but the 41 held atoms of the slab's 105 (Hf₂₁F₈₄), in a periodic cell of 11.80 by 11.80 Å at 90° (1.39 nm²) that is 30 Å high.", "dft": "Plane-wave PAW DFT in our DFT code, with a cutoff of 570 eV (around which the plane waves fade out), the Γ point alone, Gaussian smearing of 0.02 eV and a dipole correction. Each gas is one molecule in a box, at the same cutoff. Structures were converged on r²SCAN+rVV10's own forces, to 0.03 eV/Å unless a doubt says otherwise, by our optimiser, in which a learned potential only chooses the next point. Each energy is then a single point with a search for lower electronic states, magnetic ones included. The values in HSE06-D3(BJ), rev-vdW-DF2, RPBE and ωB97M-V are such single points on r²SCAN+rVV10's structures, and not those methods' own minima or saddles. RPBE has no dispersion term, so can put a state that dispersion binds, as it does a large adsorbed molecule, far too high.", "search": "Each changed surface was searched with the potential PET-MAD-S 1.6, learned from r²SCAN without spin, with D3(BJ) added, in 432 to 480 relaxations from random starts, short hot dynamics, ligands placed anew and hops of anions. Only forms in which every ligand is whole and bonded to the reacting atom, and no other metal atom has moved by over 1.6 Å, were counted. Those counts include a deeper search, from new starts and with more moves of anions, for the surface with 3 Br on its Hf atom and 3 F fewer, the surface with 4 Br on its Hf atom and 4 F fewer and the surface without its Hf atom and 4 F. Molecules' shapes and spins were searched with the learned potential OrbMol-v2. DFT relaxed the lowest one or few of each, and its own lowest is given. A lower form may exist."}, "known_errors": ["This sort missed our check against the temperatures at which chlorosilanes and TiCl₄ begin to etch fluoride powders, which tests only an order. Over 17 cases, the energy of an atom's whole removal from one flat face in r²SCAN+rVV10 put 28 of 38 like pairs (74%) in the measured order, where the mark was 75% and chance gives 50%. Those cases rest on seven slabs, and no other ligand or sort of surface was tested.", "A search with twice the effort and another seed led DFT to a form of one of the changed surfaces over 0.1 eV lower in 11 of 46 repeated cases (by up to 1.33 eV). Those repeats were made without any deeper search. On halides, slabs with 1.5 to 2.1 times the atoms changed 12 cases' energies by 0.076 eV on average (2.1% of their mean size), and by at most 0.22. VASP, on the same structures and where it found the same total moments, changed 26 cases' energies by 0.035 eV on average (1.3% of their mean size), and by at most 0.18. A finer k-mesh changed 24 cases' energies by 0.007 eV on average (0.2% of their mean size), and by at most 0.08.", "With two or more ligands on the atom, one search alone can miss a far lower form. ", "Molecules and crystals passed our check of the changes between like cases, against measured or tabulated enthalpies, which include the vibrations that these energies lack. r²SCAN+rVV10's mean errors, with their shares of the enthalpies' mean size, were 0.17 eV (5%) for 19 sublimations of halides, 0.10 eV (9%) for 13 gaseous dimers and adducts, 0.31 eV (33%) for 9 gas reactions that each exchange two to four F for Cl (half of it from InF₃ alone) and 0.33 eV (35%) for 4 reactions that form gaseous acetylacetonates. In the first two groups its values mostly lie above the enthalpies. On r²SCAN+rVV10's structures the four shares were 4, 8, 50 and 52% in HSE06-D3(BJ); 11, 10, 39 and 46% in rev-vdW-DF2; 43, 42, 41 and 53% in RPBE; 4, 5, 35 and 24% in ωB97M-V.", "Energies are electronic ones, extrapolated to no smearing, with no zero-point, thermal or entropy terms and no spin–orbit coupling. They hold for this slab and coverage, and the slab's size wasn't varied for this case.", "These are differences between minima. No barrier was calculated, nor any decomposition of the ligands, and each gas is the one written molecule, though some would condense or form larger ones."], "doubts": ["An amorphous surface has many unlike sites, and this is one site of one small model."], "values": [{"quantity": "energy to take up the last ligand from its acid", "definition": "[the surface with 3 Br on its Hf atom and 3 F fewer] + HBr → [the surface with 4 Br on its Hf atom and 4 F fewer] + HF", "eV": {"r²SCAN+rVV10": 0.91, "HSE06-D3(BJ)": 0.72, "RPBE": 0.96, "ωB97M-V": 0.87}}, {"quantity": "energy for the atom to leave with its ligands", "definition": "[the surface with 4 Br on its Hf atom and 4 F fewer] → [the surface without its Hf atom and 4 F] + HfBr₄", "eV": {"r²SCAN+rVV10": 1.94, "HSE06-D3(BJ)": 1.94, "rev-vdW-DF2": 1.3, "ωB97M-V": 2.09}}, {"quantity": "energy for the atom to leave as its plain halide", "definition": "[the starting surface] → [the surface without its Hf atom and 4 F] + HfF₄", "eV": {"r²SCAN+rVV10": 3.0, "HSE06-D3(BJ)": 2.72, "rev-vdW-DF2": 2.23, "ωB97M-V": 3.05}}, {"quantity": "energy of the whole removal from this site", "definition": "[the starting surface] + 4 HBr → [the surface without its Hf atom and 4 F] + HfBr₄ + 4 HF", "eV": {"r²SCAN+rVV10": 3.75, "HSE06-D3(BJ)": 3.13, "rev-vdW-DF2": 3.1, "RPBE": 1.64, "ωB97M-V": 3.82}, "agreement": "The 4 methods with dispersion agree on the sign, and span 0.72 eV, or 19% of r²SCAN+rVV10's value. RPBE, without dispersion, has the same sign as r²SCAN+rVV10."}, {"quantity": "energy to take up the last ligand from another reagent", "definition": "[the surface with 3 Br on its Hf atom and 3 F fewer] + SiBr₄ → [the surface with 4 Br on its Hf atom and 4 F fewer] + SiFBr₃", "eV": {"r²SCAN+rVV10": 0.36, "HSE06-D3(BJ)": 0.31, "rev-vdW-DF2": 0.35, "RPBE": 0.5, "ωB97M-V": 0.34}, "agreement": "The 4 methods with dispersion agree on the sign, and span 0.05 eV, or 14% of r²SCAN+rVV10's value. RPBE, without dispersion, has the same sign as r²SCAN+rVV10."}, {"quantity": "energy of the whole removal from this site by that reagent", "definition": "[the starting surface] + 4 SiBr₄ → [the surface without its Hf atom and 4 F] + HfBr₄ + 4 SiFBr₃", "eV": {"r²SCAN+rVV10": 1.56, "HSE06-D3(BJ)": 1.52, "rev-vdW-DF2": 1.18, "ωB97M-V": 1.68}}], "notes": ["In the search for the surface with 3 Br on its Hf atom and 3 F fewer, the learned potential met a form 0.28 eV below its own lowest, in which a ligand was no longer bonded to the reacting atom, and which DFT didn't calculate. That form was passed over, so the state may be metastable.", "In the search for the surface with 4 Br on its Hf atom and 4 F fewer, the learned potential met a form 0.67 eV below its own lowest, in which a ligand was no longer bonded to the reacting atom, and which DFT didn't calculate. That form was passed over, so the state may be metastable."], "states": {"about": "All of these are r²SCAN+rVV10's, unless a key names another method. An atom's number is its place in the cell, and a bonded neighbour is any atom within about 1.3 times the sum of the covalent radii. A slab's gap and edges are those of the whole thin slab at its k-points, surface states and underside included, so they aren't the material's own. Where a molecule has no bound empty level, its LUMO is a state of its box. The dipole is the whole cell's, and is positive where its positive end is on top. Numbers differ from state to state. Positions are those of the reacting atom, its ligands and their bonded neighbours, or of the atoms around a vacancy, with the vacuum along +z.", "each": [{"state": "the starting surface", "formula": "Hf₂₁F₈₄", "bonded_neighbours_Å": {"Hf101": "F58 1.88, F29 1.88, F81 2.06, F43 2.08, F40 2.08, F64 2.14"}, "bonds_that_tie_it_to_the_surface_Å": {"Hf101": [2.06, 2.08, 2.08, 2.14]}, "bader_charges_e": {"Hf101": 2.89}, "gap_eV": {"r²SCAN+rVV10": 6.51, "HSE06-D3(BJ)": 8.09}, "band_edges_from_the_vacuum_eV": {"r²SCAN+rVV10": {"highest_filled": -10.42, "lowest_empty": -3.9}, "HSE06-D3(BJ)": {"highest_filled": -11.54, "lowest_empty": -3.45}}, "dipole_e_Å": 0.31, "positions_Å": "F29 11.54 6.23 16.30; F40 10.16 8.56 15.70; F43 10.86 7.35 13.63; F58 8.60 5.91 16.45; F64 8.46 6.97 13.86; F81 10.44 4.86 14.20; Hf101 9.96 6.53 15.32"}, {"state": "the surface with 3 Br on its Hf atom and 3 F fewer", "formula": "Hf₂₁Br₃F₈₁", "other_starts_relaxed_by_dft_lie_higher_by_eV": [0.4, 0.48, 0.5], "bonded_neighbours_Å": {"Hf98": "F56 2.04, F42 2.11, F62 2.13, Br104 2.45, Br105 2.48, Br103 2.66"}, "bonds_that_tie_it_to_the_surface_Å": {"Hf98": [2.04, 2.11, 2.13]}, "ligands'_bonds_to_metal_atoms_Å": ["Br: Br103–Hf87 2.75, Br103–Hf98 2.66", "Br: Br104–Hf98 2.45", "Br: Br105–Hf98 2.48"], "rise_from_its_starting_place_Å": 0.07, "bader_charges_e": {"Hf98": 2.56, "Br103": -0.59, "Br104": -0.53, "Br105": -0.55, "sum over the ligands": -1.68}, "gap_eV": {"r²SCAN+rVV10": 4.28, "HSE06-D3(BJ)": 5.22}, "dipole_e_Å": 0.37}, {"state": "the surface with 4 Br on its Hf atom and 4 F fewer", "formula": "Hf₂₁Br₄F₈₀", "other_starts_relaxed_by_dft_lie_higher_by_eV": [0.24, 0.36, 0.36], "bonded_neighbours_Å": {"Hf97": "F62 2.13, F42 2.18, Br104 2.44, Br103 2.49, Br102 2.62, Br105 2.66"}, "bonds_that_tie_it_to_the_surface_Å": {"Hf97": [2.13, 2.18]}, "ligands'_bonds_to_metal_atoms_Å": ["Br: Br102–Hf85 2.85, Br102–Hf97 2.62", "Br: Br103–Hf97 2.49", "Br: Br104–Hf97 2.44", "Br: Br105–Hf86 2.78, Br105–Hf97 2.66"], "rise_from_its_starting_place_Å": 0.44, "bader_charges_e": {"Hf97": 2.44, "Br102": -0.58, "Br103": -0.55, "Br104": -0.5, "Br105": -0.59, "sum over the ligands": -2.22}, "gap_eV": {"r²SCAN+rVV10": 3.85, "HSE06-D3(BJ)": 4.76}, "band_edges_from_the_vacuum_eV": {"r²SCAN+rVV10": {"highest_filled": -7.95, "lowest_empty": -4.1}, "HSE06-D3(BJ)": {"highest_filled": -8.47, "lowest_empty": -3.71}}, "dipole_e_Å": 0.25, "positions_Å": "F42 10.79 7.97 14.27; F62 8.50 7.03 13.92; Hf85 11.34 3.99 12.48; Hf86 11.48 9.99 14.85; Hf97 9.58 6.92 15.75; Br102 10.08 4.46 15.00; Br103 11.66 6.82 17.12; Br104 7.77 6.25 17.25; Br105 9.29 9.47 16.48"}, {"state": "HBr", "formula": "HBr", "bonded_neighbours_Å": {"H1": "Br2 1.42"}, "bader_charges_e": {"H1": 0.13, "Br2": -0.13}}, {"state": "HF", "formula": "HF", "bonded_neighbours_Å": {"H1": "F2 0.92"}, "bader_charges_e": {"H1": 0.72, "F2": -0.72}}, {"state": "the surface without its Hf atom and 4 F", "formula": "Hf₂₀F₈₀", "other_starts_relaxed_by_dft_lie_higher_by_eV": [0.06, 0.06, 0.12, 0.28], "bonded_neighbours_Å": {"F39": "Hf86 2.06, Hf93 2.19", "F60": "Hf91 1.89", "Hf86": "F40 1.87, F39 2.06, F75 2.07, F38 2.09, F29 2.10, F41 2.11, F4 2.19", "Hf85": "F17 2.03, F23 2.03, F69 2.04, F49 2.05, F10 2.07, F77 2.08, F63 2.14", "Hf91": "F60 1.89, F30 1.95, F72 2.06, F28 2.10, F66 2.12, F59 2.15, F26 2.18", "F54": "Hf88 1.89", "F77": "Hf85 2.08, Hf99 2.17", "Hf88": "F34 1.89, F54 1.89, F79 2.11, F19 2.13, F64 2.19, F72 2.19, F8 2.30"}, "gap_eV": {"r²SCAN+rVV10": 6.17, "HSE06-D3(BJ)": 7.77}, "dipole_e_Å": 0.2, "positions_Å": "F39 10.83 -3.71 14.05; F54 17.35 -6.09 15.37; F60 8.37 -4.95 13.74; F77 12.93 -8.37 13.70; Hf85 11.38 -7.84 12.42; Hf86 11.46 -1.85 14.67; Hf88 15.67 -5.58 14.66; Hf91 7.07 -4.49 12.45"}, {"state": "HfBr₄", "formula": "HfBr₄", "bonded_neighbours_Å": {"Hf1": "Br3 2.45, Br4 2.45, Br2 2.45, Br5 2.45"}, "bader_charges_e": {"Hf1": 2.22, "Br2": -0.56, "Br3": -0.56, "Br4": -0.56, "Br5": -0.56}, "homo_lumo_gap_eV": {"r²SCAN+rVV10": 5.02, "HSE06-D3(BJ)": 5.81}, "positions_Å": "Hf1 8.43 7.69 7.68; Br2 9.73 6.19 6.25; Br3 6.28 6.65 8.22; Br4 9.66 8.13 9.74; Br5 8.03 9.80 6.50"}, {"state": "HfF₄", "formula": "HfF₄", "bonded_neighbours_Å": {"Hf1": "F5 1.89, F2 1.89, F4 1.89, F3 1.89"}, "bader_charges_e": {"Hf1": 2.78, "F5": -0.69}}, {"state": "SiBr₄", "formula": "SiBr₄", "bonded_neighbours_Å": {"Si1": "Br4 2.19, Br3 2.19, Br5 2.19, Br2 2.19"}, "bader_charges_e": {"Si1": 2.72, "Br5": -0.68}}, {"state": "SiFBr₃", "formula": "SiBr₃F", "bonded_neighbours_Å": {"Si1": "F2 1.58, Br3 2.18, Br4 2.18, Br5 2.18"}, "bader_charges_e": {"Si1": 2.94, "F2": -0.86, "Br5": -0.69}}]}, "run_times": ["r²SCAN+rVV10 relaxation in our DFT code, with the learned potential PET-MAD choosing the steps, 19 runs (100 to 105 atoms): 50 to 202 s each on 16 vCPUs (AMD EPYC, Intel Xeon).", "r²SCAN+rVV10 single point in our DFT code, with a search for lower electronic states, 19 runs (100 to 105 atoms): 89 to 973 s each on 16 vCPUs (AMD EPYC, Intel Xeon).", "search for low forms with the learned potential PET-MAD and D3(BJ), 11 runs (100 to 105 atoms): 896 to 3,853 s each on 16 vCPUs (AMD EPYC, Intel Xeon).", "search for low forms with the learned potential PET-MAD and D3(BJ) (105 atoms): 1,984 s on 32 vCPUs (AMD EPYC).", "rev-vdW-DF2 single point in our DFT code, with a search for lower electronic states, 5 runs (100 to 105 atoms): 50 to 224 s each on 16 vCPUs (AMD EPYC, AMD EPYC 9755, Intel Xeon).", "RPBE single point in our DFT code, with a search for lower electronic states, 5 runs (100 to 105 atoms): 32 to 88 s each on 16 vCPUs (AMD EPYC, Intel Xeon).", "HSE06-D3(BJ) single point in our DFT code, with a search for lower electronic states (105 atoms): 20 s on one H200.", "ωB97M-V single point in our DFT code, with a search for lower electronic states (105 atoms): 47 s on one H200.", "HSE06-D3(BJ) single point in our DFT code, with a search for lower electronic states, 2 runs (105 atoms): 20 to 26 s each on one H100.", "ωB97M-V single point in our DFT code, with a search for lower electronic states, 2 runs (105 atoms): 53 to 57 s each on one H100.", "search for a molecule's low forms with the learned potential OrbMol-v2, 6 runs (2 to 5 atoms): 9 to 16 s each on 8 vCPUs (AMD EPYC, Intel Xeon).", "r²SCAN+rVV10 relaxation of a molecule in our DFT code, with the learned potential OrbMol-v2 choosing the steps, 6 runs (2 to 5 atoms): 12 to 27 s each on 16 vCPUs (AMD EPYC).", "r²SCAN+rVV10 single point of a molecule in our DFT code, with a search for lower electronic states, 6 runs (2 to 5 atoms): 32 to 78 s each on 8 vCPUs (AMD EPYC).", "rev-vdW-DF2 single point of a molecule in our DFT code, with a search for lower electronic states, 6 runs (2 to 5 atoms): 18 to 50 s each on 8 vCPUs (AMD EPYC, Intel Xeon).", "RPBE single point of a molecule in our DFT code, with a search for lower electronic states, 6 runs (2 to 5 atoms): 9 to 20 s each on 8 vCPUs (AMD EPYC, Intel Xeon).", "HSE06-D3(BJ) single point of a molecule in our DFT code, with a search for lower electronic states, 2 runs (2 atoms): 19 to 21 s each on 8 vCPUs (AMD EPYC).", "ωB97M-V single point of a molecule in our DFT code, with a search for lower electronic states, 2 runs (2 atoms): 59 to 66 s each on 8 vCPUs (AMD EPYC).", "HSE06-D3(BJ) single point in our DFT code, with a search for lower electronic states, 2 runs (100 atoms): 699 to 877 s each on 16 vCPUs (Intel Xeon).", "ωB97M-V single point in our DFT code, with a search for lower electronic states, 2 runs (100 atoms): 3,264 to 3,282 s each on 16 vCPUs (Intel Xeon).", "HSE06-D3(BJ) single point of a molecule in our DFT code, with a search for lower electronic states, 4 runs (5 atoms): 8 to 11 s each on one H200.", "ωB97M-V single point of a molecule in our DFT code, with a search for lower electronic states, 2 runs (5 atoms): 15 to 17 s each on one H200.", "ωB97M-V single point of a molecule in our DFT code, with a search for lower electronic states, 2 runs (5 atoms): 17 s each on one H100."]}